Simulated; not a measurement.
{"formula": "Ba8Sb5Te", "space_group": "I-4", "property": "electric field gradients and quadrupole couplings", "method": {"name": "r²SCAN+rVV10", "program": "dft", "known_error": "In our tests on 74 crystals, 83 quadrupole couplings of various elements lay typically 10% from the measured ones, and within 25% four times in five, though small ones can be far off."}, "notes": ["The gradients are for atoms at rest. Vzz is the tensor's principal value of largest size. A coupling is the size of eQVzz/h, for the isotope's tabulated quadrupole moment Q (Stone, IAEA, INDC(NDS)-0833, 2021). A site's number counts its element's sites in the structure's order.", "Spin–orbit coupling is left out, which can move the gradients at and beside Sb and Te. In our tests it moved some heavy elements' by next to nothing, and Bi's in Bi₂Se₃ by over half."], "caution": "Some of these results are doubtful; see the notes after them.", "structure": {"cell": {"a": 10.451, "c": 10.435}, "sites": [["Ba", "8g", 0.0733, 0.1755, 0.3025], ["Ba", "8g", 0.0728, 0.3214, 0.9445], ["Sb", "2a", 0, 0, 0], ["Sb", "8g", 0.1268, 0.2494, 0.6235], ["Te", "2c", 0, 0.5, 0.25]], "relaxed_in": "r²SCAN+rVV10", "starting_structure": "a guess, made by putting other elements into another crystal's structure, and relaxing or resizing it with learned potentials"}, "values": {"sites": {"Ba1": {"Vzz_1e21_V_per_m2": -5.81, "asymmetry": 0.45, "isotope": "137Ba", "quadrupole_coupling_size_MHz": 33.1, "highest_NQR_line_MHz": 17.1}, "Ba2": {"Vzz_1e21_V_per_m2": -5.07, "asymmetry": 0.57, "isotope": "137Ba", "quadrupole_coupling_size_MHz": 28.9, "highest_NQR_line_MHz": 15.2}, "Sb1": {"Vzz_1e21_V_per_m2": 5.34, "asymmetry": 0.0, "Vzz_axis": "along c", "isotope": "121Sb", "quadrupole_coupling_size_MHz": 70.1, "highest_NQR_line_MHz": 21.0}, "Sb2": {"Vzz_1e21_V_per_m2": 4.04, "asymmetry": 0.68, "Vzz_axis": "at right angles to c", "isotope": "121Sb", "quadrupole_coupling_size_MHz": 53.1, "highest_NQR_line_MHz": 14.8}, "Te": {"Vzz_1e21_V_per_m2": 4.6, "asymmetry": 0.0}}}, "ground_state": {"method": "r²SCAN+rVV10", "program": "dft", "energy_above_hull_meV_per_atom": 15, "magnetic_order": "none"}, "notes_on_the_results": {"notes": ["At Sb1, a coarser mesh of k-points changes the gradient by 9%.", "At Sb2, a coarser mesh of k-points changes the gradient by 5%.", "By Löwdin's projections, Sb1's p orbital along the axis of Vzz holds 1.29 electrons, and the two across it 1.31 each on average; Sb2's p orbital along the axis of Vzz holds 1.30 electrons, and the two across it 1.31 each on average. These counts move charge from anions to cations, so they compare only between sites with like neighbours, and to about 0.03 electron. In our tests an imbalance of under 0.2 electron followed the gradient poorly.", "At Ba1, Ba2 and Te, a coarser mesh of k-points may change the gradient by up to a quarter, or by 0.04 × 10²¹ V/m² where it is small.", "The remaining notes are on the crystal's structure and ground state.", "The ground state's Fermi level lies about 0.3 eV below a gap of about 1.2 eV, with 1 hole between them for every 14 atoms.", "Spin–orbit coupling takes the ground state's density of states at the Fermi level from 0.71 to 0.43 per eV per atom. So large a change may come from a sharp peak, and is then unreliable."]}, "run_times": {"this_property": ["r²SCAN+rVV10 single point with electric field gradients, 2 runs (14 atoms): 32 s (192 k-points) and 35 s (7×7×7 k-mesh) on 16 vCPUs (AMD EPYC).", "r²SCAN+rVV10 single point (14 atoms, 192 k-points): 40 s on 16 vCPUs (AMD EPYC).", "Together these used 29 vCPU-minutes."]}}